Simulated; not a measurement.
{"formula": "La2Ru3PtGe4", "space_group": "P-4m2", "property": "relaxed structure and formation energy", "method": {"name": "r²SCAN", "program": "dft", "known_error": "On alloys and other crystals with few anions or none in our tests, it missed measured formation enthalpies by 0.05 eV per atom and volumes by 1.5% on average. Its competing phases and elements may have used any of our builds. Put on one zero, their energies agreed within 0.13 meV per atom in nine of ten, but about one magnetic run in fifty ended in another state."}, "notes": ["A learned potential took the relaxation's first steps, and DFT finished it. No distortion of lower symmetry was looked for, except any that an order of spins or orbitals brings, so the crystal may be unstable against one.", "The values with spin–orbit coupling rest on a further run, with no atom moved. All the others leave it out.", "The hull is built from a list of measured and predicted phases of these elements, in the same method. Most of those were relaxed by a learned potential and then loosely by DFT, which in a few left the potential's cell as it was.", "In our tests the cohesive energies of 22 transition metals missed by 0.4 eV per atom on average, and a compound carries its elements' errors in proportion.", "The states at the Fermi level are averaged over about 0.1 eV.", "A label such as Ru1 counts that element's sites, in the structure's order.", "The formation energy is relative to double hcp La, hcp Ru, fcc Pt and diamond Ge.", "Our list of phases has no other structure of this formula, so none was compared."], "values": {"formation_energy_eV_per_atom": -0.796, "energy_above_hull_meV_per_atom": 21, "cohesive_energy_eV_per_atom": 5.59, "band_gap_eV": 0.0, "states_at_fermi_level_per_eV_per_atom": 0.46, "unenhanced_sommerfeld_coefficient_mJ_per_K2_per_mol_of_atoms": 1.09, "density_g_per_cm3": 9.37, "volume_Å3_per_atom": 18.9, "magnetic_order": "none", "formation_energy_with_spin_orbit_eV_per_atom": -0.793, "band_gap_with_spin_orbit_eV": 0.0, "states_at_fermi_level_with_spin_orbit_per_eV_per_atom": 0.47, "dimensions_of_bonding": 3, "is_polar": false, "nearest_neighbours_Å": {"Ru–Ge": 2.43, "Pt–Ge": 2.5, "La–Ru": 3.3}, "neighbours": {"La": "6 Ru (4 at 3.30 and 2 at 3.43 Å), 8 Ge (4 at 3.30 and 4 at 3.32 Å) and 2 Pt at 3.43 Å [1 more Ge at 3.68 Å]", "Ru1 and Ru2": "4 Ge at 2.43 Å, 4 Ru at 3.01 Å and 4 La at 3.30 Å", "Ru3": "4 Ge at 2.50 Å, 4 Pt at 3.01 Å and 4 La at 3.43 Å", "Pt": "4 Ge at 2.50 Å, 4 Ru at 3.01 Å and 4 La at 3.43 Å", "Ge1": "2 Ru at 2.50 Å, 2 Pt at 2.50 Å, 1 Ge at 2.74 Å and 4 La at 3.32 Å", "Ge2": "4 Ru at 2.43 Å, 1 Ge at 2.74 Å and 4 La at 3.30 Å [1 more La at 3.68 Å]"}, "lowest_mixture_of_other_formulas": [{"formula": "LaRu2Ge2", "space_group": "I4/mmm", "share_of_atoms": 0.667, "formation_energy_eV_per_atom": -0.738, "structure_is_from": "the Materials Project"}, {"formula": "La2RuPt3Ge4", "space_group": "P-4m2", "share_of_atoms": 0.333, "formation_energy_eV_per_atom": -0.978, "structure_is_from": "Alexandria"}], "energy_above_that_mixture_meV_per_atom": 21}, "structure": {"cell": {"a": 4.261, "c": 10.407}, "sites": [["La", "2g", 0, 0.5, 0.2419], ["Ru", "1a", 0, 0, 0], ["Ru", "1b", 0.5, 0.5, 0], ["Ru", "1c", 0.5, 0.5, 0.5], ["Pt", "1d", 0, 0, 0.5], ["Ge", "2g", 0, 0.5, 0.6248], ["Ge", "2g", 0, 0.5, 0.8878]], "relaxed_in": "r²SCAN", "before_relaxation": {"source": "a calculated one, made by putting other elements into a structure from the Materials Project or the Crystallography Open Database and relaxing it with the learned potential PET-OMat", "space_group": "P-4m2", "cell": {"a": 4.281, "c": 10.474}, "sites": [["La", "2g", 0, 0.5, 0.2414], ["Ru", "1a", 0, 0, 0], ["Ru", "1b", 0.5, 0.5, 0], ["Ru", "1c", 0.5, 0.5, 0.5], ["Pt", "1d", 0, 0, 0.5], ["Ge", "2g", 0, 0.5, 0.6256], ["Ge", "2g", 0, 0.5, 0.8863]]}}, "notes_on_the_results": {"notes": ["No lower state came from starting with parallel or opposed spins."]}, "run_times": {"relaxation_and_ground_state": ["The learned potential PET-MAD, first guess at the structure, which DFT may not use (10 atoms): 17 s on 4 vCPUs (AMD EPYC).", "r²SCAN single point, 9 runs (10 atoms): from 13 s (192 k-points, light settings) to 33 s (486 k-points) on 4 vCPUs (AMD EPYC), summing to 3.3 min.", "r²SCAN single point, 2 runs (20 atoms, 96 k-points, spin-polarised, light settings): 25 to 26 s each on 16 vCPUs (AMD EPYC).", "r²SCAN relaxation (10 atoms, 196 k-points, 6 steps): 38 s on 4 vCPUs (AMD EPYC).", "r²SCAN single point with band energies (10 atoms, 256 k-points, bands at 126 k-points): 14 s on 16 vCPUs (AMD EPYC).", "r²SCAN single point with density of states (10 atoms, 147 k-points, 1,176-point k-mesh for the density of states): 31 s on 4 vCPUs (AMD EPYC).", "r²SCAN+SOC single point with density of states (10 atoms, 147 k-points, 1,176-point k-mesh for the density of states): 43 s on 16 vCPUs (AMD EPYC).", "Together these used 48 vCPU-minutes."]}}